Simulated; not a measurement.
{"material": "amorphous SiO₂/largely crystalline HfO₂ with an oxide layer of 50% Pb and 50% Sr", "family": "dipole layers between amorphous silica and largely crystalline hafnia", "design": {"dopant": "Sr", "codopant": "Pb", "share": 50}, "added_cations_1e14_per_cm2": {"Pb": 3.63, "Sr": 3.63}, "method": "Learned potentials made this structure. NEP89 quenched the two films, and PET-MAD relaxed them, and then, with every mass set to 25 u, melted the middle of the stack at 5000 K, held it at 3200 K for 4.5 ps, cooled it to 1400 K in 9 ps and then to 100 K, and relaxed it. r²SCAN at 500 eV (PAW, Γ point, dipole correction) then relaxed it for up to 12 steps, towards 0.12 eV/Å. Atoms tagged 0 stayed where the potentials put them, and those tagged 2 moved as one body. The undoped stacks' and crystalline oxides' values were calculated beforehand in the DFT code, with the same PAW files. A threshold shift is the vacuum step of a blank, which is the same stack with a layer of HfO₂, less this stack's.", "check_against_measurements": "This method missed its check: for six elements, differences between mean shifts were 0.32 V off, where 0.25 was allowed and predicting no change gives 0.44. That supports a large change's direction, and not its size. The other quantities are unchecked. No measured shift was compared for Pb. Measured with Sr alone, in other stacks: the most negative of five caps of unknown dose (Kirsch et al., Applied Physics Letters, 2008), whose shifts were 0.25 to 0.6 V in size (Sivasubramani et al., VLSI Symposium 2007).", "limits": "There is no silicon channel, gate metal or fixed charge, and the layer was put at the interface by hand. The potentials have no explicit long-range electrostatics. PET-MAD's energies favour large dipoles more than r²SCAN's do, so it probably exaggerates differences between layers. The slab's free faces can set its gap. The melt's height is fixed by an assumed volume for each oxide, which the added thickness mostly repeats.", "note": "This is one small glass. Its step scatters from glass to glass by 0.6 to 1.2 V, depending on the layer, so only the mean of many is a prediction. A state's shares are as the DFT code divides it among the atoms, and another division would give other shares.", "zero_of_the_shifts": "The blank only adds HfO₂ to HfO₂, which should shift nothing, yet its vacuum step lies 0.26 ± 0.05 V from that of the stack with no layer, for an unknown cause. So the zero of these shifts is unsure by about that much, and those from the blank were mostly more negative than the measured ones.", "threshold_shift_of_all_cells_V": {"mean": -1.064, "standard_error": 0.081, "cells": 126, "mean_from_the_stack_with_no_layer": -0.791}, "r2SCAN": {"vacuum_step_hafnia_less_silica_eV": 0.403, "slab_gap_eV": 3.262, "highest_filled_state_shares": {"O": 0.95, "Si": 0.0, "Hf": 0.05, "Sr": 0.0, "Pb": 0.0}, "lowest_empty_state_shares": {"O": 0.43, "Si": 0.03, "Hf": 0.09, "Sr": 0.04, "Pb": 0.42}, "threshold_shift_V": -1.903, "largest_force_left_eV_per_angstrom": 0.094, "dopants": {"Pb": {"effective_coordination_number": 3.52, "oxygen_bond_angstrom": 2.355, "share_of_its_oxygens_on_Si": 0.44, "share_of_its_oxygens_on_Hf": 0.69}, "Sr": {"effective_coordination_number": 5.6, "oxygen_bond_angstrom": 2.541, "share_of_its_oxygens_on_Si": 0.36, "share_of_its_oxygens_on_Hf": 0.77}}, "Si_O_Si_bridges": 43, "oxygens_on_one_Si": 10, "O_O_bonds": 0}, "structure_from_the_learned_potentials": {"cell_angstrom": [10.5, 10.5, 30.0], "elements": "O Si O O O O Si O O O Si O O O Si O O Si O Si O Si O O O Si O Si Si O Si Si O O O O Si O O O O O Si O O O O O Si Si Si Si O O O O O O O O Si O O Si Si Si O O Si O Si O O Hf O Hf Hf Hf Hf O Hf O Hf Hf O O Hf O Hf O Hf O Hf O O Hf O O O Hf O Hf O O O O O O O O O O Hf O O O O O O O O O O O Hf Hf Hf O Hf O O Hf O O O O Hf O Hf O Hf O O O Sr O O O Pb Pb Pb O Sr Sr O O Pb Sr O O", "tags": "0101000010011010010001010111010000100011110111101101010110111110100100111122112212211212121122221111122122211221212221111222122111121211122221211111111111111111", "positions_angstrom": [[2.121, 7.28, 5.495], [6.366, 9.349, 10.042], [10.264, 1.556, 8.23], [9.206, 2.792, 16.746], [2.691, 8.242, 7.984], [8.355, 8.876, 7.05], [4.831, 10.38, 6.379], [0.05, 10.174, 6.269], [0.738, 2.077, 15.069], [6.27, 8.581, 8.618], [0.687, 0.964, 7.006], [1.173, 0.037, 11.252], [1.412, 2.447, 10.164], [10.127, 7.461, 5.866], [1.184, 8.891, 11.372], [0.096, 8.623, 8.282], [5.405, 4.219, 6.645], [4.765, 5.539, 10.414], [1.073, 3.748, 7.835], [0.381, 2.865, 8.989], [3.674, 9.359, 5.8], [8.305, 4.008, 10.228], [3.021, 3.514, 5.972], [7.786, 8.925, 10.75], [0.8, 4.905, 5.511], [9.606, 2.35, 15.22], [6.34, 3.702, 16.007], [4.98, 8.462, 14.602], [0.868, 6.426, 6.079], [5.416, 2.114, 11.723], [1.425, 3.586, 6.26], [3.498, 0.993, 8.601], [4.831, 1.484, 5.905], [4.603, 10.494, 7.971], [6.386, 0.453, 9.875], [6.742, 6.724, 6.888], [9.913, 8.779, 6.82], [4.023, 2.496, 8.204], [3.394, 0.735, 10.162], [4.382, 3.594, 13.745], [10.236, 8.617, 12.04], [8.031, 5.582, 9.738], [6.857, 8.356, 7.132], [3.748, 6.748, 10.782], [2.593, 8.668, 12.194], [7.196, 2.913, 9.856], [6.016, 5.922, 11.39], [1.055, 6.288, 7.698], [4.22, 3.067, 12.237], [7.608, 5.91, 11.285], [1.317, 7.613, 8.588], [8.592, 8.595, 12.117], [0.813, 2.128, 5.857], [8.254, 6.977, 12.284], [2.126, 0.716, 7.749], [4.698, 7.592, 13.217], [2.836, 2.051, 12.304], [6.137, 9.443, 6.136], [7.844, 1.32, 11.955], [1.337, 7.773, 10.196], [4.059, 7.999, 11.788], [9.775, 3.679, 9.772], [4.072, 4.192, 11.044], [5.452, 5.758, 7.258], [6.762, 1.676, 10.863], [3.242, 7.932, 6.467], [4.287, 6.706, 6.652], [5.102, 8.956, 10.993], [4.372, 2.923, 6.66], [5.309, 5.519, 8.865], [2.147, 1.3, 11.008], [8.143, 4.44, 11.825], [4.252, 1.994, 19.975], [7.16, 7.752, 17.319], [2.575, 3.376, 22.484], [4.325, 4.79, 22.97], [3.412, 7.737, 17.411], [9.647, 3.521, 20.267], [4.324, 10.037, 22.983], [6.079, 5.902, 22.689], [6.146, 8.566, 20.344], [9.574, 3.372, 22.488], [0.824, 4.787, 22.97], [2.382, 8.85, 20.329], [0.67, 7.653, 19.968], [2.574, 0.65, 22.687], [1.072, 5.987, 19.103], [4.324, 8.663, 24.455], [2.568, 3.073, 20.433], [7.821, 3.414, 24.442], [4.2, 3.972, 15.852], [9.32, 7.34, 15.077], [9.576, 2.121, 24.072], [2.574, 8.624, 22.5], [4.321, 3.418, 24.44], [0.826, 10.036, 22.983], [0.717, 9.382, 15.188], [7.797, 4.399, 20.91], [9.957, 4.714, 18.691], [9.248, 9.346, 15.165], [2.762, 9.486, 18.337], [7.827, 4.788, 22.973], [0.824, 6.222, 24.5], [7.514, 9.974, 20.898], [4.325, 0.979, 24.5], [6.072, 3.378, 22.486], [6.072, 8.625, 22.5], [0.866, 4.696, 20.874], [8.891, 0.943, 14.888], [0.825, 0.978, 24.502], [0.828, 3.416, 24.44], [7.958, 2.536, 19.3], [2.575, 7.369, 24.079], [4.356, 4.347, 20.885], [7.83, 6.222, 24.503], [9.574, 0.645, 22.692], [6.077, 0.65, 22.689], [3.053, 6.963, 19.389], [5.932, 4.07, 18.722], [7.744, 5.823, 17.073], [1.045, 10.123, 20.878], [9.576, 5.9, 22.685], [9.573, 8.621, 22.498], [4.325, 6.223, 24.499], [6.286, 3.096, 20.415], [7.823, 10.035, 22.985], [6.075, 2.126, 24.07], [8.34, 9.302, 16.908], [4.516, 5.508, 19.234], [0.795, 2.331, 19.768], [5.331, 8.352, 18.094], [2.576, 2.126, 24.069], [4.329, 9.571, 20.719], [2.574, 5.902, 22.684], [6.208, 7.743, 15.374], [4.309, 5.747, 17.133], [7.629, 3.909, 17.5], [7.825, 0.976, 24.505], [9.576, 7.368, 24.079], [0.825, 8.663, 24.455], [6.077, 7.371, 24.081], [7.717, 7.946, 19.188], [7.82, 8.662, 24.456], [2.585, 4.388, 18.905], [1.184, 3.063, 17.304], [3.603, 2.25, 16.61], [1.51, 6.858, 17.26], [8.111, 9.355, 13.425], [4.522, 0.586, 18.247], [1.101, 3.92, 13.684], [1.048, 7.113, 15.015], [9.362, 3.696, 14.338], [7.712, 5.628, 14.54], [9.488, 9.475, 19.744], [3.579, 8.36, 15.51], [2.292, 4.466, 15.484], [6.762, 1.189, 13.946], [2.631, 0.309, 14.848], [5.031, 10.039, 14.281], [5.63, 6.665, 20.272]]}, "structure_after_r2SCAN": {"cell_angstrom": [10.5, 10.5, 30.0], "elements": "O Si O O O O Si O O O Si O O O Si O O Si O Si O Si O O O Si O Si Si O Si Si O O O O Si O O O O O Si O O O O O Si Si Si Si O O O O O O O O Si O O Si Si Si O O Si O Si O O Hf O Hf Hf Hf Hf O Hf O Hf Hf O O Hf O Hf O Hf O Hf O O Hf O O O Hf O Hf O O O O O O O O O O Hf O O O O O O O O O O O Hf Hf Hf O Hf O O Hf O O O O Hf O Hf O Hf O O O Sr O O O Pb Pb Pb O Sr Sr O O Pb Sr O O", "tags": "0101000010011010010001010111010000100011110111101101010110111110100100111122112212211212121122221111122122211221212221111222122111121211122221211111111111111111", "positions_angstrom": [[2.121, 7.28, 5.495], [6.405, 9.333, 10.044], [10.264, 1.556, 8.23], [9.495, 2.742, 16.598], [2.691, 8.242, 7.984], [8.355, 8.876, 7.05], [4.831, 10.38, 6.379], [0.05, 10.174, 6.269], [1.026, 2.052, 14.949], [6.27, 8.581, 8.618], [0.687, 0.964, 7.006], [1.223, 0.061, 11.267], [1.467, 2.442, 10.122], [10.127, 7.461, 5.866], [1.243, 8.914, 11.378], [0.096, 8.623, 8.282], [5.405, 4.219, 6.645], [4.806, 5.568, 10.42], [1.073, 3.748, 7.835], [0.381, 2.865, 8.989], [3.674, 9.359, 5.8], [8.316, 3.993, 10.215], [3.021, 3.514, 5.972], [7.82, 8.885, 10.74], [0.8, 4.905, 5.511], [9.895, 2.308, 15.072], [6.641, 3.614, 15.925], [5.173, 8.394, 14.554], [0.868, 6.426, 6.079], [5.509, 2.05, 11.64], [1.425, 3.586, 6.26], [3.498, 0.993, 8.601], [4.831, 1.484, 5.905], [4.603, 10.494, 7.971], [6.461, 0.422, 9.813], [6.742, 6.724, 6.888], [9.913, 8.779, 6.82], [4.023, 2.496, 8.204], [3.42, 0.71, 10.151], [4.613, 3.515, 13.71], [10.294, 8.637, 12.032], [8.096, 5.57, 9.711], [6.857, 8.356, 7.132], [3.752, 6.745, 10.778], [2.654, 8.678, 12.182], [7.24, 2.898, 9.767], [6.071, 6.065, 11.314], [1.055, 6.288, 7.698], [4.371, 3.029, 12.209], [7.652, 5.93, 11.245], [1.317, 7.613, 8.588], [8.655, 8.575, 12.102], [0.813, 2.128, 5.857], [8.374, 6.946, 12.24], [2.126, 0.716, 7.749], [4.769, 7.545, 13.181], [2.948, 2.074, 12.263], [6.137, 9.443, 6.136], [7.986, 1.324, 11.829], [1.361, 7.797, 10.189], [4.11, 7.992, 11.784], [9.807, 3.663, 9.823], [4.209, 4.194, 11.06], [5.452, 5.758, 7.258], [6.855, 1.649, 10.784], [3.242, 7.932, 6.467], [4.287, 6.706, 6.652], [5.13, 8.965, 10.979], [4.372, 2.923, 6.66], [5.309, 5.519, 8.865], [2.2, 1.32, 11.007], [8.068, 4.424, 11.799], [4.54, 1.845, 19.921], [7.436, 7.66, 17.231], [2.89, 3.219, 22.416], [4.64, 4.633, 22.902], [3.7, 7.601, 17.37], [9.96, 3.377, 20.2], [4.64, 9.881, 22.915], [6.394, 5.745, 22.622], [6.456, 8.419, 20.284], [9.889, 3.216, 22.42], [1.14, 4.631, 22.902], [2.69, 8.685, 20.29], [0.983, 7.488, 19.941], [2.89, 0.493, 22.619], [1.377, 5.838, 19.052], [4.639, 8.507, 24.387], [2.872, 2.926, 20.369], [8.136, 3.258, 24.375], [4.49, 3.862, 15.834], [9.531, 7.316, 14.936], [9.891, 1.965, 24.004], [2.889, 8.467, 22.432], [4.636, 3.261, 24.373], [1.141, 9.879, 22.915], [0.949, 9.352, 15.184], [8.106, 4.256, 20.837], [10.248, 4.577, 18.612], [9.481, 9.303, 15.087], [3.052, 9.344, 18.296], [8.142, 4.631, 22.905], [1.14, 6.065, 24.433], [7.82, 9.83, 20.82], [4.641, 0.822, 24.432], [6.387, 3.221, 22.418], [6.388, 8.469, 22.432], [1.174, 4.552, 20.796], [9.175, 0.902, 14.733], [1.141, 0.821, 24.434], [1.143, 3.26, 24.373], [8.274, 2.413, 19.214], [2.89, 7.212, 24.011], [4.666, 4.193, 20.814], [8.146, 6.065, 24.436], [9.89, 0.488, 22.624], [6.392, 0.494, 22.622], [3.348, 6.816, 19.326], [6.242, 3.938, 18.647], [8.039, 5.731, 16.971], [1.368, 9.975, 20.806], [9.891, 5.743, 22.618], [9.888, 8.465, 22.431], [4.64, 6.066, 24.431], [6.61, 2.963, 20.348], [8.139, 9.879, 22.917], [6.39, 1.969, 24.003], [8.572, 9.249, 16.81], [4.817, 5.356, 19.177], [1.094, 2.195, 19.685], [5.621, 8.247, 18.024], [2.891, 1.97, 24.001], [4.65, 9.433, 20.634], [2.889, 5.746, 22.617], [6.407, 7.646, 15.281], [4.615, 5.64, 17.074], [7.934, 3.825, 17.439], [8.14, 0.82, 24.437], [9.892, 7.212, 24.011], [1.14, 8.507, 24.387], [6.392, 7.214, 24.013], [8.016, 7.805, 19.08], [8.136, 8.505, 24.389], [2.89, 4.246, 18.828], [1.458, 2.955, 17.239], [3.872, 2.138, 16.541], [1.782, 6.757, 17.204], [8.19, 9.344, 13.407], [4.838, 0.38, 18.256], [1.42, 3.952, 13.643], [1.298, 7.101, 14.992], [9.642, 3.632, 14.165], [7.981, 5.506, 14.481], [9.807, 9.293, 19.723], [3.797, 8.309, 15.489], [2.59, 4.398, 15.461], [7.003, 1.106, 13.881], [2.898, 0.262, 14.894], [5.24, 9.968, 14.212], [5.923, 6.523, 20.195]]}, "run_times": ["melt and quench of 2 cells with the learned potential PET-MAD, 64 runs (160 atoms): 3,573 to 6,079 s each on 4 vCPUs (AMD EPYC, Intel Xeon).", "r²SCAN relaxation, 128 runs (160 atoms): 104 to 586 s each on 16 vCPUs (AMD EPYC, Intel Xeon).", "HSE06 single point, 4 runs (160 atoms): 405 to 635 s each on 16 vCPUs (AMD EPYC)."]}